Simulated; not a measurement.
{"formula": "Ni4B3", "space_group": "C2/c", "property": "vacancy", "of": {"defect": "B vacancy", "site": ["B", "4e", 0, 0.919, 0.25], "charge": 0}, "method": {"name": "r²SCAN supercell, relaxed in a fixed cell", "program": "dft", "known_error": "In 25 pure metals the vacancy's energy was 0.3 eV from the measured one on average and up to 1.1 eV off; no alloy or metallic compound was checked, and of magnetic compounds only two oxides, whose O vacancies were 0.3 and 0.9 eV too high."}, "notes": ["It is in a supercell of 84 atoms that repeats every 9.3 Å.", "In the compound the chemical potential of B is at most its element's, and wherever it is lower, the vacancy costs less by as much.", "An element's sites are numbered in the order in which the structure lists them."], "values": {"formation_energy_with_its_atom_put_in_its_element_eV": 0.71, "the_same_with_no_atom_moved_eV": 0.85, "element_as": "α-rhombohedral B (space group R-3m)", "change_of_net_moment_muB": 0.0}, "structure": {"cell": {"a": 6.302, "b": 4.856, "c": 7.796, "beta": 101.69}, "sites": [["Ni", "8f", 0.0455, 0.2478, 0.4959], ["Ni", "8f", 0.207, 0.4288, 0.7914], ["B", "4e", 0, 0.919, 0.25], ["B", "8f", 0.2353, 0.0759, 0.9399]], "relaxed_in": "r²SCAN", "starting_structure": "a measured one from the Crystallography Open Database"}, "ground_state": {"method": "r²SCAN", "program": "dft", "energy_above_hull_meV_per_atom": 0, "magnetic_order": "none"}, "notes_on_the_results": {"notes": ["Of the sites that DFT relaxed, the cheapest is B1.", "Relaxing moves the nearest atoms: 2 B by 0.03 Å inwards on average; 6 Ni by 0.01 Å outwards on average.", "A learned potential (PET-OMat) gave DFT its first guesses, and found no other low minimum by pushing the atoms around this vacancy. Also relaxed: B2, 0.26 eV higher (its largest move is Ni's 0.11 Å). That comparison is only on the relaxation's coarser k-points."]}, "run_times": {"this_property": ["The learned potential PET-OMat, relaxations of a supercell with a vacancy (83 atoms, 2 defect positions): 1.9 min on 16 vCPUs (AMD EPYC).", "r²SCAN relaxation in a fixed cell, 3 runs (3×3×3 k-mesh): from 1.9 min (84 atoms, 4 steps) to 2.6 min (83 atoms, 5 steps) on 16 vCPUs (AMD EPYC), summing to 6.5 min.", "r²SCAN single point, 8 runs: from 20 s (14 atoms, 1,296 k-points) to 7.5 min (83 atoms, 216 k-points) on 16 vCPUs (AMD EPYC), summing to 24 min.", "r²SCAN single point (14 atoms, 162 k-points): 17 s on 4 vCPUs (AMD EPYC).", "Together these used 8.6 vCPU-hours.", "Its runs, timed or not, include those on the perfect crystal, but not any shared ones behind its element's energy."]}}